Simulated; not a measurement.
{"title": "P in place of Si, by its depth in H-covered Si(110)", "sort": "surface segregation", "process": "epitaxy on Si from the vapour, or its doping, pretreatment or contamination", "equation": "P (deep) + Si (shallow) → P (shallow) + Si (deep)", "surface": "H-covered Si(110): unreconstructed. Each dangling bond bears H.", "series": [{"series": "surface segregation, as the dopant changes (crystal: Si; face: (110); cover: H)", "what_changes": "the dopant", "here": "P"}, {"series": "surface segregation, as the face changes (dopant: P; crystal: Si; cover: H)", "what_changes": "the face", "here": "(110)"}, {"series": "surface segregation, as the crystal changes (dopant: P; face: (110); cover: H)", "what_changes": "the crystal", "here": "Si"}, {"series": "surface segregation, as the cover changes (dopant: P; crystal: Si; face: (110))", "what_changes": "the cover", "here": "H"}], "method": {"slab": "The slab has 9 atomic layers, and was built at the bulk's r²SCAN+rVV10 lattice constants. Its lowest layer is held, as is the underside's ending of H. The top's reconstruction and cover were chosen, and weren't tested against others. The dopant was relaxed from the lattice's sites. No other form, such as an interstitial, was searched for. For this record DFT relaxed all but the 24 held atoms of the slab's 132 (Si₁₀₇PH₂₄), in a periodic cell of 11.53 by 10.87 Å at 90° (1.25 nm²) that is 30 Å high.", "dft": "Plane-wave PAW DFT in our DFT code, with a cutoff of 510 eV (around which the plane waves fade out), a 2×2 mesh of k-points shifted from Γ by 0.5 and 0.5 of a step, Gaussian smearing of 0.02 eV and a dipole correction. Each gas is one molecule in a box, at the same cutoff. Structures were converged on r²SCAN+rVV10's own forces, to 0.03 eV/Å unless a doubt says otherwise, by our optimiser, in which a learned potential only chooses the next point. Each energy is then a single point with a search for lower electronic states, magnetic ones included. The values in HSE06-D3(BJ), rev-vdW-DF2, RPBE and ωB97M-V are such single points on r²SCAN+rVV10's structures, and not those methods' own minima or saddles. RPBE has no dispersion term, so can put a state that dispersion binds, as it does a large adsorbed molecule, far too high.", "search": "Each slab was relaxed by DFT from the built lattice, with no search for rebuilt forms, so a lower form may exist."}, "known_errors": ["This sort of step missed our check against measurements. Against 6 measured segregation enthalpies on Si(001) and Ge(001), r²SCAN+rVV10 was off by 0.29 eV on average (53% of their mean size), and too low in 4. On the same structures the error was 0.30 eV (53%) in HSE06-D3(BJ), 0.26 eV (47%) in rev-vdW-DF2, 0.28 eV (51%) in RPBE. Of 9 differences over 0.3 eV between those cases, r²SCAN+rVV10 had the right sign in 8, and was off by 0.39 eV (72%) on average. The references are all one laboratory's, from growth that may not have reached equilibrium, and no compound was checked.", "On our structures, mostly of non-metals, VASP's single points repeated 133 of r²SCAN+rVV10's barriers to 0.008 eV on average (1% of their mean size), and 159 reaction energies to 0.012 eV (1%). A finer k-mesh moved such values by under 0.01 eV on average (under 1%), and by 0.17 eV at most.", "Segregation energies can depend more on the k-mesh than that average, where the dopant gives a carrier. A dopant can also give its carrier to the surface's own states, and its energy then needn't have levelled off by the deep reference's layer.", "Energies are electronic ones, extrapolated to no smearing, with no zero-point, thermal or entropy terms and no spin–orbit coupling. They hold for this slab and coverage, and the slab's size wasn't varied for this case."], "values": [{"quantity": "segregation energy to the top atomic layer", "definition": "The neutral slab's energy with the P atom there, less that with it in the sixth atomic layer, so it's negative where the shallower site is favoured. There is one P atom to 125 Å² of the face, so neither state is the dilute bulk's. In a covered site the P atom starts bonded to that site's H.", "eV": {"r²SCAN+rVV10": 0.17, "HSE06-D3(BJ)": 0.15, "rev-vdW-DF2": 0.19, "RPBE": 0.16}, "agreement": "The slab's 3 methods with dispersion agree on the sign, and span 0.04 eV, or 24% of r²SCAN+rVV10's value. RPBE, without dispersion, has the same sign as r²SCAN+rVV10."}, {"quantity": "segregation energy to the second atomic layer", "definition": "As for the value before, at this site.", "eV": {"r²SCAN+rVV10": 0.05, "HSE06-D3(BJ)": 0.05, "rev-vdW-DF2": 0.05, "RPBE": 0.06}, "agreement": "The slab's 3 methods with dispersion agree on the sign, and span 0.00 eV. RPBE, without dispersion, has the same sign as r²SCAN+rVV10."}, {"quantity": "segregation energy to the third atomic layer", "definition": "As for the value before, at this site.", "eV": {"r²SCAN+rVV10": 0.02, "HSE06-D3(BJ)": 0.02, "rev-vdW-DF2": 0.02, "RPBE": 0.03}, "agreement": "The slab's 3 methods with dispersion agree on the sign, and span 0.00 eV."}, {"quantity": "segregation energy to the fourth atomic layer", "definition": "As for the value before, at this site.", "eV": {"r²SCAN+rVV10": 0.0, "HSE06-D3(BJ)": -0.01, "rev-vdW-DF2": 0.0, "RPBE": 0.0}, "agreement": "The slab's 3 methods with dispersion span 0.01 eV."}, {"quantity": "segregation energy to the top atomic layer, with that site's H gone to the gas as ½ H₂", "definition": "The energy of the slab with a bare P atom in its top layer and of half a H₂ molecule, less that of the wholly covered slab with the P atom in the sixth atomic layer.", "eV": {"r²SCAN+rVV10": -0.87, "HSE06-D3(BJ)": -0.91, "rev-vdW-DF2": -0.83, "RPBE": -1.0}, "agreement": "The slab's 3 methods with dispersion agree on the sign, and span 0.08 eV, or 9% of r²SCAN+rVV10's value. RPBE, without dispersion, has the same sign as r²SCAN+rVV10."}], "notes": ["HSE06-D3(BJ)'s values are less sure, since the program warned of the state “P in the top atomic layer”, the state “P in the second atomic layer”, the state “P in the third atomic layer”, the state “P in the fourth atomic layer” and the state “P in the sixth atomic layer” (gap may close)."], "states": {"about": "All of these are r²SCAN+rVV10's, unless a key names another method. An atom's number is its place in the cell, and a bonded neighbour is any atom within about 1.3 times the sum of the covalent radii, which at a saddle can be a mere contact. Bader's charges are left out where their basins were doubtful, and on a slab with covalent bonds between like atoms, where their signs can mislead. Löwdin's are on another scale, and are too positive by the electrons that their orbitals miss, as their mean shows. Atoms' moments are Hirshfeld's. A slab's gap and edges are those of the whole thin slab at its k-points, surface states and underside included, so they aren't the material's own. Those points omit Γ, so they can overstate even the slab's gap, and serve only to compare states. Where a molecule has no bound empty level, its LUMO is a state of its box. The dipole is the whole cell's, and is positive where its positive end is on top.", "each": [{"state": "P in the top atomic layer", "formula": "Si₁₀₇PH₂₄", "forms_relaxed_by_dft": 1, "bonded_neighbours_Å": {"P5": "H131 1.42, Si17 2.31, Si3 2.32, Si2 2.32"}, "loewdin_charges_e": {"P5": 0.13, "mean of all atoms": 0.04}, "moments_muB": {"cell": 0.93}, "gap_eV": {"r²SCAN+rVV10": 0.05, "HSE06-D3(BJ)": 0.11}, "band_edges_from_the_vacuum_eV": {"HSE06-D3(BJ)": {"highest_filled": -3.02, "lowest_empty": -2.91}}, "dipole_e_Å": 0.41, "positions_Å": "Si2 3.84 1.39 22.49; Si3 7.68 1.39 22.49; P5 5.76 2.69 22.34; Si17 5.76 4.14 20.54; H131 5.76 3.50 23.50"}, {"state": "P in the second atomic layer", "formula": "Si₁₀₇PH₂₄", "forms_relaxed_by_dft": 1, "bonded_neighbours_Å": {"P17": "Si5 2.29, Si29 2.34, Si20 2.35, Si21 2.35"}, "loewdin_charges_e": {"P17": 0.01, "mean of all atoms": 0.04}, "moments_muB": {"cell": 0.96}, "gap_eV": {"r²SCAN+rVV10": 0.06, "HSE06-D3(BJ)": 0.13}, "band_edges_from_the_vacuum_eV": {"HSE06-D3(BJ)": {"highest_filled": -3.23, "lowest_empty": -3.11}}, "dipole_e_Å": 0.27, "positions_Å": "Si5 5.78 2.77 22.43; P17 5.78 4.08 20.56; Si20 3.85 5.42 20.62; Si21 7.71 5.42 20.62; Si29 5.77 2.68 18.68"}, {"state": "P in the third atomic layer", "formula": "Si₁₀₇PH₂₄", "forms_relaxed_by_dft": 1, "bonded_neighbours_Å": {"P29": "Si17 2.33, Si41 2.35, Si27 2.35, Si26 2.35"}, "loewdin_charges_e": {"P29": 0.01, "mean of all atoms": 0.04}, "moments_muB": {"cell": 0.98}, "gap_eV": {"r²SCAN+rVV10": 0.07, "HSE06-D3(BJ)": 0.13}, "band_edges_from_the_vacuum_eV": {"HSE06-D3(BJ)": {"highest_filled": -3.41, "lowest_empty": -3.27}}, "dipole_e_Å": 0.16, "positions_Å": "Si17 5.76 4.07 20.59; Si26 3.84 1.36 18.72; Si27 7.69 1.36 18.72; P29 5.76 2.72 18.70; Si41 5.76 4.09 16.80"}, {"state": "P in the fourth atomic layer", "formula": "Si₁₀₇PH₂₄", "forms_relaxed_by_dft": 1, "bonded_neighbours_Å": {"P41": "Si29 2.34, Si53 2.35, Si44 2.36, Si45 2.36"}, "loewdin_charges_e": {"P41": 0.01, "mean of all atoms": 0.04}, "moments_muB": {"cell": 0.98}, "gap_eV": {"r²SCAN+rVV10": 0.07, "HSE06-D3(BJ)": 0.14}, "band_edges_from_the_vacuum_eV": {"HSE06-D3(BJ)": {"highest_filled": -3.5, "lowest_empty": -3.36}}, "dipole_e_Å": 0.07, "positions_Å": "Si29 5.76 2.70 18.70; P41 5.76 4.07 16.80; Si44 3.84 5.43 16.80; Si45 7.68 5.43 16.80; Si53 5.76 2.70 14.88"}, {"state": "P in the sixth atomic layer", "formula": "Si₁₀₇PH₂₄", "forms_relaxed_by_dft": 1, "bonded_neighbours_Å": {"P65": "Si53 2.35, Si77 2.35, Si68 2.36, Si69 2.36"}, "loewdin_charges_e": {"P65": 0.0, "mean of all atoms": 0.04}, "moments_muB": {"cell": 0.98}, "gap_eV": {"r²SCAN+rVV10": 0.07, "HSE06-D3(BJ)": 0.14}, "band_edges_from_the_vacuum_eV": {"HSE06-D3(BJ)": {"highest_filled": -3.6, "lowest_empty": -3.46}}, "dipole_e_Å": -0.07, "positions_Å": "Si53 5.76 2.72 14.87; P65 5.76 4.08 12.96; Si68 3.84 5.44 12.97; Si69 7.69 5.44 12.96; Si77 5.76 2.71 11.05"}, {"state": "P in the top atomic layer, without that site's H", "formula": "Si₁₀₇PH₂₃", "forms_relaxed_by_dft": 1, "bonded_neighbours_Å": {"P5": "Si17 2.27, Si2 2.29, Si3 2.29"}, "loewdin_charges_e": {"P5": -0.18, "mean of all atoms": 0.04}, "gap_eV": {"r²SCAN+rVV10": 1.48, "HSE06-D3(BJ)": 1.89}, "band_edges_from_the_vacuum_eV": {"r²SCAN+rVV10": {"highest_filled": -5.08, "lowest_empty": -3.6}, "HSE06-D3(BJ)": {"highest_filled": -5.3, "lowest_empty": -3.41}}, "dipole_e_Å": -0.04, "positions_Å": "Si2 3.96 1.46 22.50; Si3 7.57 1.46 22.50; P5 5.77 2.86 22.62; Si17 5.77 4.03 20.67"}, {"state": "H₂ in the gas", "formula": "H₂", "bonded_neighbours_Å": {"H1": "H2 0.74"}, "loewdin_charges_e": {"H1": 0.04, "mean of all atoms": 0.04}, "homo_lumo_gap_eV": {"r²SCAN+rVV10": 10.91, "HSE06-D3(BJ)": 11.48}}]}, "run_times": ["r²SCAN+rVV10 relaxation in our DFT code, with the learned potential PET-MAD choosing the steps, 6 runs (131 to 132 atoms): 45 to 191 s each on 16 vCPUs (AMD EPYC).", "r²SCAN+rVV10 single point in our DFT code, with a search for lower electronic states, 6 runs (131 to 132 atoms): 83 to 162 s each on 16 vCPUs (AMD EPYC).", "rev-vdW-DF2 single point in our DFT code, with a search for lower electronic states, 6 runs (131 to 132 atoms): 68 to 134 s each on 16 vCPUs (AMD EPYC).", "RPBE single point in our DFT code, with a search for lower electronic states, 6 runs (131 to 132 atoms): 44 to 77 s each on 16 vCPUs (AMD EPYC).", "HSE06-D3(BJ) single point in our DFT code, with a search for lower electronic states, 6 runs (131 to 132 atoms): 20 to 24 s each on one H200.", "ωB97M-V single point in our DFT code, with a search for lower electronic states (131 atoms): 50 s on one H200.", "r²SCAN+rVV10 relaxation of a molecule in our DFT code, with the learned potential PET-MAD choosing the steps (2 atoms): 15 s on 8 vCPUs (AMD EPYC).", "r²SCAN+rVV10 single point of a molecule in our DFT code, with a search for lower electronic states (2 atoms): 18 s on 8 vCPUs (AMD EPYC).", "rev-vdW-DF2 single point of a molecule in our DFT code, with a search for lower electronic states (2 atoms): 9 s on 8 vCPUs (AMD EPYC).", "RPBE single point of a molecule in our DFT code, with a search for lower electronic states (2 atoms): 6 s on 8 vCPUs (AMD EPYC).", "HSE06-D3(BJ) single point of a molecule in our DFT code, with a search for lower electronic states (2 atoms): 9 s on 8 vCPUs (AMD EPYC).", "ωB97M-V single point of a molecule in our DFT code, with a search for lower electronic states (2 atoms): 22 s on 8 vCPUs (AMD EPYC)."]}